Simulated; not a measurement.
{"material": "amorphous HfAl₂O₅", "defect": "Nb in place of Al", "method": "These results are calculated by density functional theory, in the hybrid HSE06 unless a key names another functional. The film is modelled by 6 periodic cells, with no surface, which were chosen from 8 for a low energy and a wide gap. First the learned potential PET-MAD-S 1.6 quenched them from the melt at about 70 K/ps, with springs to keep hot anions from pairing. r²SCAN then aged each by keeping whichever of over 100 local disturbances lowered it, and r²SCAN+rVV10 relaxed it to zero stress. Plain r²SCAN then relaxed its atoms once more. Each site is a random Al atom of a cell. The film only relaxes about the defect, and isn't melted or annealed with it, so an impurity that was there during growth may be bonded otherwise. Our plane-wave PAW DFT code relaxed each charge at fixed volume and spin, first in r²SCAN (500 eV) from distorted starts and from the neighbouring charges' structures, and then in HSE06 (450 eV) from the best of those, at the k-point (¼, ¼, ¼), with Γ too for the band edges. Spin–orbit coupling and zero-point motion are left out. Charged cells have Kumagai and Oba's correction, and vertical levels that of Gake et al., both in our own code, with the film's dielectric constants from perturbation theory in r²SCAN, at Γ in one to three of its cells.", "known_error": "In our tests, mostly on vacancies, H and main-group guests in oxides and nitrides, a site's thermodynamic level in HSE06 moved by 0.05 eV in VASP at the same structures (root mean square), by 0.2 in a cell four times as large, and by 0.2 with 60% more starts, which moved a mean of six sites by 0.1. Most hardly moved, and a few by 1 eV or more. Those starts moved HSE06's vertical levels by 0.4 eV, and formation energies in both HSE06 and r²SCAN by 0.2, apart from two sites in Si₃N₄. Where we compared them, HSE06's gaps of such cells lay from about 1.5 eV under measured ones (SiO₂ and AlN) to about 1 over (Nb₂O₅), so whether a level near an edge is in a real film's gap isn't settled.", "check_against_measurements": "In HSE06, eleven vertical levels in amorphous oxides were 0.9 eV from measured absorption, photoemission and detrapping energies (root mean square), which misses our bar of 0.6, though an absorption also has the attraction that these leave out. The error in a change was 1.2 eV, against 2.1 for predicting none. HSE06's thermodynamic levels in two silicate glasses failed against redox potentials in melts: under 80% of pairs were in order, and changes were worse than predicting none. A melt compensates each charge and these cells don't, and the errors follow the defect's charge, by about 1 eV for each unit.", "definitions": "A level is the Fermi level at which two relaxed charges are equal in energy, whatever barrier lies between them. A vertical level keeps the atoms of its first charge, and has no attraction between electron and hole. Each method's edges are its own highest filled and lowest empty levels of the same cell with nothing added. They can be tail states, and they and the film's own traps can lie on the miscoordinated atoms that a fast quench leaves. U is the level at which a charge gains an electron less that at which it loses one. It is given only at sites where every carrier is on or beside the defect, and the spin on the Nb changes in both steps with no bond between anions made or broken, so its mean needn't be the difference of the mean levels. A carrier counts as spread if under about half of it lies in a sphere of 15 atoms' volume. So small a cell can't hold a shallow, hydrogen-like state. A state with no unpaired electron is spin-restricted. Each method has its own state of each charge, which is the lowest that it found, except that one with a spread carrier has to be 0.7 eV lower to count, and one with a carrier trapped elsewhere 0.5 eV. Charges that weren't tried can be lower, as the film itself can trap further carriers. A bond is any contact within 0.45 Å of the covalent radii's sum that no third atom bridges at over 80°. Formation energies have the Fermi level at the method's own valence edge, and exchange atoms with bcc Nb and fcc Al. They leave out what the glass itself gained, where undoing the defect shows a gain. If the Nb held all the change, its formal valence would be the charge plus 3. An atom's spin or share is that in its Voronoi cell.", "charges_tried": ["+2", "+1", "0", "−1"], "site": "2 of 6", "place_angstrom": [8.66, 4.99, 9.36], "bonds_of_the_Al_that_was_there_in_r2scan": "O at 1.81, O at 1.82, O at 1.83, O at 1.88, O at 1.92 Å", "the_host_cells_atoms_by_number_of_bonds_in_r2scan": {"Al": {"4": 13, "5": 8, "6": 7}, "Hf": {"6": 6, "7": 7, "8": 1}, "O": {"2": 2, "3": 49, "4": 19}}, "structure_before_relaxing_made_from_the_r2scan_host": {"lattice_angstrom": [[10.732, -0.236, -0.228], [-0.23, 10.615, 0.02], [-0.227, 0.023, 10.949]], "positions_angstrom": {"Al1": [4.7, 9.43, 9.65], "Al2": [2.92, 1.14, 8.83], "Al3": [5.49, 3.4, 0.52], "Al4": [5.31, 6.59, 3.25], "Al5": [2.24, 4.52, 8.93], "Al6": [5.73, 9.26, 7.14], "Al7": [6.22, 8.2, 0.74], "Al8": [2.58, 7.55, 4.81], "Al9": [5.25, 9.54, 4.17], "Al10": [9.05, 7.23, 0.06], "Al11": [7.95, 2.32, 3.15], "Al12": [4.5, 2.11, 3.25], "Al13": [7.86, 7.38, 3.32], "Al14": [5.04, 6.18, 6.59], "Al15": [5.91, 1.43, 9.15], "Al16": [9.43, 2.27, 7.7], "Al17": [-0.6, 1.37, 5.15], "Al18": [4.65, 0.27, 1.13], "Al19": [2.67, 4.89, 3.55], "Al20": [5.08, 3.78, 8.22], "Al21": [10.55, 3.86, 3.59], "Al22": [0.62, 2.43, 10.45], "Al23": [8.09, 4.91, 1.52], "Al24": [1.06, 1.83, 2.57], "Al25": [5.43, 4.01, 4.84], "Al26": [6.66, 6.83, 8.88], "Al27": [0.74, 5.28, 6.14], "Hf28": [8.53, -0.19, 9.1], "Hf29": [0.55, 10.45, 7.16], "Hf30": [2.9, 3.01, 6.3], "Hf31": [6.69, 1.67, 5.87], "Hf32": [3.79, 6.57, 0.07], "Hf33": [2.6, 7.97, 8.03], "Hf34": [10.46, 7.96, 4.89], "Hf35": [9.47, 9.7, 1.72], "Hf36": [1.23, 9.52, 10.48], "Hf37": [2.37, 10.08, 3.18], "Hf38": [0.43, 5.35, 0.76], "Hf39": [8.85, 2.06, 0.38], "Hf40": [9.8, 7.6, 8.19], "Hf41": [8.47, 5.2, 6.17], "O42": [7.37, 1.32, 10.04], "O43": [5.61, 3.12, 9.79], "O44": [8.56, 1.0, 2.12], "O45": [9.34, 3.96, -0.15], "O46": [6.26, 10.12, 8.63], "O47": [1.96, 6.53, 0.77], "O48": [9.52, 6.05, 1.44], "O49": [4.96, 7.33, 1.59], "O50": [9.13, 8.64, 3.42], "O51": [10.24, 9.81, 8.72], "O52": [1.07, 6.51, 4.94], "O53": [5.51, 7.72, 10.0], "O54": [2.69, 1.59, 3.19], "O55": [4.2, 3.96, 3.42], "O56": [10.38, 6.22, 6.79], "O57": [1.9, 4.11, 4.96], "O58": [4.45, 4.78, 0.48], "O59": [4.18, 9.16, 7.9], "O60": [0.35, -0.11, 5.1], "O61": [10.02, 4.21, 5.24], "O62": [8.95, 3.92, 7.9], "O63": [4.89, 0.15, 2.99], "O64": [1.16, 4.1, 10.24], "O65": [5.64, 5.45, 8.22], "O66": [8.44, 1.53, 4.71], "O67": [5.61, 9.82, 0.44], "O68": [3.46, 6.46, 3.61], "O69": [-0.24, 8.7, 0.62], "O70": [7.01, 5.95, 2.56], "O71": [1.09, 4.65, 2.64], "O72": [3.33, 3.12, 8.55], "O73": [2.4, 1.25, 7.08], "O74": [1.44, 8.68, 6.45], "O75": [8.18, 8.29, 9.41], "O76": [8.15, 6.2, 7.97], "O77": [7.16, 3.35, 1.19], "O78": [6.3, 2.51, 3.73], "O79": [7.91, 8.2, 1.21], "O80": [7.03, 3.76, 5.82], "O81": [9.57, 8.8, 6.56], "O82": [0.73, 0.12, 2.37], "O83": [0.29, 2.5, 1.15], "O84": [4.73, 2.02, 1.36], "O85": [9.45, 0.06, -0.01], "O86": [5.92, 10.25, 5.67], "O87": [3.42, 6.95, 6.39], "O88": [2.99, 6.09, 9.05], "O89": [5.65, 2.14, 7.56], "O90": [9.93, 6.18, 9.88], "O91": [-0.16, 1.77, 6.82], "O92": [1.49, 4.33, 7.38], "O93": [4.53, 2.18, 5.2], "O94": [6.24, 8.18, 3.67], "O95": [9.89, 1.83, 9.33], "O96": [4.4, 0.63, 9.7], "O97": [8.98, 3.76, 2.75], "O98": [2.82, 10.04, 1.22], "O99": [1.99, 10.06, 8.61], "O100": [8.11, 1.12, 7.39], "O101": [6.15, 7.59, 7.14], "O102": [7.46, 5.95, 10.43], "O103": [1.76, 1.18, 10.21], "O104": [3.13, 8.56, 10.18], "O105": [1.31, 8.53, 3.74], "O106": [0.9, 7.92, 9.18], "O107": [0.13, 2.37, 3.92], "O108": [3.63, 9.02, 4.52], "O109": [5.69, 5.81, 4.9], "O110": [8.69, 6.62, 4.74], "O111": [4.43, 4.34, 6.48], "Nb112": [8.66, 4.99, 9.36]}}, "gap_in_hse06_ev": 5.89, "gap_in_r2scan_ev": 4.81, "levels": [{"charges": "+2/+1", "above_valence_edge_in_hse06_ev": 3.03, "below_conduction_edge_in_hse06_ev": 2.85, "above_valence_edge_in_r2scan_ev": 2.34}, {"charges": "+1/0", "above_valence_edge_in_hse06_ev": 4.0, "below_conduction_edge_in_hse06_ev": 1.88, "above_valence_edge_in_r2scan_ev": 3.19}, {"charges": "0/−1", "above_valence_edge_in_hse06_ev": 5.17, "below_conduction_edge_in_hse06_ev": 0.72, "above_valence_edge_in_r2scan_ev": 4.33}], "vertical_levels": [{"from_charge": "+2", "to_charge": "+1", "above_valence_edge_in_hse06_ev": 4.32, "below_conduction_edge_in_hse06_ev": 1.57}, {"from_charge": "+1", "to_charge": "+2", "above_valence_edge_in_hse06_ev": 1.75, "below_conduction_edge_in_hse06_ev": 4.14}, {"from_charge": "+1", "to_charge": "0", "above_valence_edge_in_hse06_ev": 5.38, "below_conduction_edge_in_hse06_ev": 0.51}, {"from_charge": "0", "to_charge": "+1", "above_valence_edge_in_hse06_ev": 2.53, "below_conduction_edge_in_hse06_ev": 3.36}, {"from_charge": "0", "to_charge": "−1", "above_valence_edge_in_hse06_ev": 6.23, "below_conduction_edge_in_hse06_ev": -0.34, "notes_on_hse06": ["Here it lies within the conduction band."]}, {"from_charge": "−1", "to_charge": "0", "above_valence_edge_in_hse06_ev": 3.72, "below_conduction_edge_in_hse06_ev": 2.17}], "u_by_charge_in_hse06_ev": {"+1": 0.97, "0": 1.16}, "states_in_hse06": [{"charge": "+2", "unpaired_electrons": 0, "lowest_of_the_charges_tried_at_fermi_levels": "below 3.03 eV", "formation_energy_in_r2scan_ev": -2.48, "correction_included_in_hse06_ev": 0.89, "bonds_of_the_added_Nb": "O at 1.89, O at 1.97, O at 1.97, O at 1.99, O at 2.00, O at 2.09 Å", "other_minima": [{"uncorrected_energy_over_this_in_hse06_ev": 0.2, "unpaired_electrons": 0}], "unpaired_electrons_tried_in_either_method": [0], "starts": {"HSE06": 2, "r²SCAN": 8}, "largest_force_ev_per_angstrom": 0.011, "relaxed_positions_of_atoms_that_moved_over_0.15_angstrom": {"Al6": [5.58, 9.28, 7.05], "Al7": [6.31, 8.12, 0.63], "Al8": [2.48, 7.55, 4.62], "Al10": [9.18, 7.15, 0.32], "Al13": [7.78, 7.45, 3.5], "Al14": [4.78, 6.23, 6.33], "Al20": [5.2, 3.84, 8.46], "Al23": [8.07, 4.95, 1.71], "Al25": [5.61, 3.98, 4.53], "Al26": [6.65, 7.12, 8.62], "Al27": [0.91, 5.35, 6.13], "Hf30": [3.1, 3.14, 6.49], "Hf38": [0.47, 5.11, 0.81], "Hf41": [8.62, 5.17, 6.13], "O42": [7.32, 1.1, 10.11], "O43": [5.85, 3.02, 9.87], "O45": [9.29, 3.85, -0.26], "O47": [1.96, 6.31, 0.73], "O48": [9.69, 5.89, 1.54], "O49": [5.06, 7.24, 1.49], "O52": [0.96, 6.55, 4.85], "O55": [4.33, 3.97, 3.16], "O57": [2.21, 4.25, 5.06], "O58": [4.5, 4.73, 0.27], "O61": [10.18, 4.21, 5.3], "O62": [8.8, 3.87, 7.88], "O65": [6.31, 5.26, 8.79], "O68": [3.4, 6.48, 3.45], "O70": [7.03, 5.99, 2.74], "O71": [1.19, 4.48, 2.68], "O72": [3.41, 3.11, 8.73], "O75": [8.04, 8.29, 9.24], "O76": [8.16, 6.32, 7.84], "O80": [7.09, 3.84, 5.66], "O87": [3.2, 6.96, 6.26], "O90": [9.69, 6.16, 9.88], "O93": [4.61, 2.51, 5.21], "O101": [5.91, 7.51, 7.03], "O102": [7.46, 5.93, 10.99], "O109": [5.46, 5.74, 4.79], "O111": [4.52, 4.62, 7.0], "Nb112": [8.18, 4.97, 9.43]}}, {"charge": "+1", "unpaired_electrons": 1, "carriers": "on or beside the defect", "lowest_of_the_charges_tried_at_fermi_levels": "above 3.03 eV and below 4.00 eV", "formation_energy_in_r2scan_ev": -0.14, "correction_included_in_hse06_ev": 0.32, "bonds_of_the_added_Nb": "O at 1.99, O at 1.99, O at 2.06, O at 2.07, O at 2.10, O at 2.16 Å", "atoms_with_most_spin": [{"atom": "Nb112", "spin": 0.75}], "other_minima": [{"uncorrected_energy_over_this_in_hse06_ev": 0.22, "unpaired_electrons": 1}], "unpaired_electrons_tried_in_either_method": [1], "starts": {"HSE06": 2, "r²SCAN": 10}, "largest_force_ev_per_angstrom": 0.029, "relaxed_positions_of_atoms_that_moved_over_0.15_angstrom": {"Al6": [5.59, 9.28, 7.05], "Al7": [6.35, 8.02, 0.59], "Al8": [2.51, 7.55, 4.62], "Al10": [9.14, 7.16, 0.3], "Al14": [4.8, 6.23, 6.33], "Al19": [2.79, 4.84, 3.47], "Al20": [5.18, 3.83, 8.45], "Al25": [5.6, 3.97, 4.53], "Al26": [6.68, 7.08, 8.62], "Al27": [0.91, 5.34, 6.11], "Hf30": [3.09, 3.13, 6.47], "Hf41": [8.61, 5.18, 6.09], "O42": [7.32, 1.11, 10.12], "O43": [5.84, 3.03, 9.87], "O47": [1.96, 6.38, 0.72], "O48": [9.69, 5.98, 1.59], "O49": [5.07, 7.2, 1.47], "O53": [5.52, 7.68, 9.86], "O55": [4.32, 3.95, 3.15], "O57": [2.22, 4.25, 5.04], "O58": [4.44, 4.7, 0.26], "O61": [10.19, 4.23, 5.25], "O62": [8.87, 3.9, 7.77], "O65": [6.26, 5.26, 8.76], "O67": [5.62, 9.66, 0.39], "O68": [3.43, 6.48, 3.45], "O70": [7.05, 5.96, 2.73], "O71": [1.19, 4.51, 2.66], "O72": [3.4, 3.11, 8.73], "O75": [8.05, 8.28, 9.27], "O76": [8.15, 6.33, 7.77], "O80": [7.08, 3.83, 5.64], "O87": [3.22, 6.97, 6.26], "O90": [9.7, 6.14, 9.9], "O93": [4.61, 2.5, 5.22], "O101": [5.91, 7.51, 7.02], "O102": [7.42, 6.04, 11.05], "O109": [5.47, 5.73, 4.79], "O111": [4.5, 4.61, 6.98], "Nb112": [8.11, 4.93, 9.41]}}, {"charge": "0", "unpaired_electrons": 2, "carriers": "on or beside the defect", "lowest_of_the_charges_tried_at_fermi_levels": "above 4.00 eV and below 5.17 eV", "formation_energy_in_r2scan_ev": 3.04, "bonds_of_the_added_Nb": "O at 2.01, O at 2.06, O at 2.10, O at 2.16, O at 2.16, O at 2.52 Å", "atoms_with_most_spin": [{"atom": "Nb112", "spin": 1.54}], "unpaired_electrons_tried_in_either_method": [0, 2], "starts": {"HSE06": 1, "r²SCAN": 13}, "largest_force_ev_per_angstrom": 0.02, "relaxed_positions_of_atoms_that_moved_over_0.15_angstrom": {"Al25": [5.32, 4.09, 4.93], "Hf38": [0.46, 5.55, 0.83], "Hf41": [8.44, 5.18, 6.0], "O45": [9.41, 4.05, 0.28], "O47": [2.03, 6.66, 0.84], "O48": [9.49, 6.17, 1.55], "O62": [8.79, 3.74, 7.49], "O63": [4.81, 0.05, 2.9], "O64": [1.21, 4.22, 10.34], "O78": [6.32, 2.07, 3.68], "O80": [6.98, 3.74, 5.56], "O85": [9.56, 0.16, -0.09], "O95": [9.82, 2.35, 9.36], "O100": [8.18, 0.95, 7.43], "O103": [1.66, 1.27, 10.1], "Nb112": [8.71, 4.62, 9.29]}}, {"charge": "−1", "unpaired_electrons": 3, "carriers": "on or beside the defect", "lowest_of_the_charges_tried_at_fermi_levels": "above 5.17 eV", "formation_energy_in_r2scan_ev": 7.37, "correction_included_in_hse06_ev": -0.08, "bonds_of_the_added_Nb": "O at 2.12, O at 2.13, O at 2.13, O at 2.20, O at 2.22 Å", "atoms_with_most_spin": [{"atom": "Nb112", "spin": 2.13}, {"atom": "Hf39", "spin": 0.11, "from_the_added_atom_angstrom": 3.3, "bonds": "O at 1.99, O at 2.02, O at 2.08, O at 2.14, O at 2.28, O at 2.29, O at 2.31 Å"}, {"atom": "O45", "spin": 0.1, "from_the_added_atom_angstrom": 2.1, "bonds": "Hf at 2.02, Al at 2.04, Nb at 2.12, Hf at 2.15 Å"}], "other_minima": [{"uncorrected_energy_over_this_in_hse06_ev": 0.07, "unpaired_electrons": 1}, {"uncorrected_energy_over_this_in_hse06_ev": 0.28, "unpaired_electrons": 3}], "unpaired_electrons_tried_in_either_method": [1, 3], "starts": {"HSE06": 3, "r²SCAN": 12}, "largest_force_ev_per_angstrom": 0.022, "relaxed_positions_of_atoms_that_moved_over_0.15_angstrom": {"Al10": [9.05, 7.23, 0.25], "Al25": [5.3, 4.08, 4.91], "Al26": [6.65, 6.97, 8.69], "O45": [9.42, 4.03, 0.28], "O48": [9.64, 6.16, 1.66], "O62": [8.79, 3.77, 7.56], "O75": [8.04, 8.24, 9.31], "O76": [8.07, 6.23, 7.78], "O78": [6.3, 2.12, 3.68], "O80": [6.96, 3.78, 5.58], "O90": [9.82, 6.25, 10.01], "O95": [9.87, 1.99, 9.35], "O102": [7.44, 6.03, 10.96], "Nb112": [8.4, 4.78, 9.4]}}]}